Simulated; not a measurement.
{"formula": "Ca2NiRhO6", "space_group": "P2_1/c", "property": "orbital make-up of the electronic states", "method": {"name": "r²SCAN+U (U = 2.4 eV on Ni), with Löwdin's projections of the states", "program": "our DFT code", "known_error": "In our tests on eleven compounds of Cr to Ni, VASP's U, which acts on other orbitals than our DFT code's, gave the d states 1 to 9 points more of the valence edge, in one made the lowest empty state another band's, and moved the d states' centre up by up to 0.4 eV and the anion's p down by up to 0.6 in the five where those were compared, while another choice of orbitals often changes a share by 10 to 60% of itself."}, "notes": ["Our DFT code projects the states on free atoms' orbitals, made orthogonal by Löwdin's method, and our own script averages over energy, so counts and shares are approximate.", "A shell's centre is the mean energy of the middle 80% of its filled states, over all its element's atoms, and its marks are the means around their 10% and 90% points. Its count includes its share of the bonds, so a formally empty shell has one too.", "What a shell has below the lowest energy that is counted, as in the 2s bands of N, O and F, is left out, so its count can be short.", "Energies are from the valence-band top, and states are counted down to −12 eV. A shell may have gaps between its marks, so its centre is a mean and needn't be a level. Weight in a distant band can pull a mark far out, and the centre too.", "The U lowers the filled states of the shell that it acts on and raises the empty ones, so these figures depend on its size.", "The shares of the highest filled and the lowest empty state are means over any states that are degenerate with them. Those within 0.3 eV can differ, since a flatter band nearby can outweigh that state.", "The rest of the states lies in shells that aren't named, such as most elements' outer s, or in no orbital, as between the atoms. Most metals' empty p shells aren't projected on, so their neighbours' counts and shares take in part of that weight.", "The empty d shell of Ca is projected on for the shares, and not for the counts.", "The d shell of Ca is wide enough to take in part of the neighbours' states, so its weight in the filled states can be too high.", "The remaining notes are on the crystal's structure and ground state.", "r²SCAN+U can choose the wrong magnetic order, or give one to a crystal that really has none."], "caution": "The crystal's structure or ground state is in some doubt; see the notes after the results.", "values": {"filled_shells": {"Ni 3d": {"electrons_per_atom": 8.1, "centre_eV": -2.88, "lower_mark_eV": -5.2, "upper_mark_eV": -0.7}, "Rh 4d": {"electrons_per_atom": 6.5, "centre_eV": -4.77, "lower_mark_eV": -6.4, "upper_mark_eV": -0.8}, "O 2p": {"electrons_per_atom": 5.0, "centre_eV": -2.48, "lower_mark_eV": -5.6, "upper_mark_eV": -0.6}}, "shares_within_0.3_eV_of_the_valence_band_top_percent": {"O 2p": 72, "Ni 3d": 15, "Rh 4d": 9, "Ca 3d": 2, "the rest": 3}, "shares_within_0.3_eV_of_the_conduction_band_bottom_percent": {"O 2p": 48, "Rh 4d": 42, "Ni 3d": 4, "Ca 3d": 3, "the rest": 3}, "shares_of_the_highest_filled_state_percent": {"O 2p": 72, "Ni 3d": 17, "Rh 4d": 6, "Ca 3d": 2, "the rest": 3}, "shares_of_the_lowest_empty_state_percent": {"Rh 4d": 44, "O 2p": 43, "Ni 3d": 5, "Ca 3d": 3, "the rest": 5}}, "structure": {"cell": {"a": 5.336, "b": 5.522, "c": 9.265, "beta": 125}, "sites": [["Ca", "4e", 0.2341, 0.0602, 0.7487], ["Ni", "2a", 0, 0, 0], ["Rh", "2d", 0.5, 0, 0.5], ["O", "4e", 0.1607, 0.1955, 0.4543], ["O", "4e", 0.2594, 0.7095, 0.4515], ["O", "4e", 0.3478, 0.0257, 0.2553]], "relaxed_in": "r²SCAN+U (U = 2.4 eV on Ni)", "starting_structure": "a calculated one from the Alexandria database"}, "ground_state": {"method": "r²SCAN+U", "program": "our DFT code", "energy_above_hull_meV_per_atom": 21, "magnetic_order": "antiferromagnetic"}, "notes_on_the_results": {"notes": ["The remaining notes are on the crystal's structure and ground state.", "In its magnetic order, a distortion shifts atoms by up to 0.03 Å, which is averaged out in the structure that is given.", "The electrons with a U may settle in several states, and this is the lowest that a search found in this cell.", "The crystal has moments on Rh, which has no U, and in our tests on such compounds the gap in r²SCAN+U was typically a third of HSE06's.", "The ground state leaves out spin–orbit coupling, which is strong on Rh, and can change or remove the moments, and with them the order and any gap."]}, "run_times": {"this_property": ["Our DFT code, r²SCAN+U single point with density of states, 2 runs (40 atoms, 96 k-points, 490-point k-mesh for the density of states, spin-polarised): 16 to 20 min each on 16 vCPUs (Intel Xeon).", "Of these, the runs added for the analysis of the shells (methods run: r²SCAN+U) used 4.2 vCPU-hours.", "Of these, the runs added for the analysis of the band edges (methods run: r²SCAN+U) used 5.3 vCPU-hours.", "A calculation may also rest on runs that weren't added for it."]}}